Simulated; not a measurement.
{"material": "amorphous Hf₆₂Zr₃₈ oxide", "family": "amorphous high-κ oxides", "design": {"base": "Hf", "second": "Zr", "second_percent": 38, "third": null, "third_percent": 0, "fourth": null, "fourth_percent": 0, "nitrogen": 0}, "nominal_atomic_percent": {"Hf": 20.67, "O": 66.67, "Zr": 12.67}, "method": "The learned potential PET-MAD-S 1.6 cooled 6 melts of about 102 atoms (starting temperature 4300 to 4500 K) at 95 to 290 K/ps, with its pressure corrected to DFT's, to 45% of their starting temperature, and then to 300 K in a few ps. r²SCAN+rVV10 then relaxed each glass's atoms and volume at 0 K. Springs kept the hot anions from pairing. So fast a quench leaves more disorder than a real glass has, and the composition may really crystallise or unmix. VASP then calculated the cells in r²SCAN+rVV10 at one k-point, without spin. A cell counts as relaxed if no force is over 0.15 eV/Å. A learned potential proposes how the ions follow a strain or a field, and directions in which it slides are pinned. That can leave one cell's modulus a fifth too high. The moduli are Voigt's averages, an upper bound. Neighbours are counted within 1.32 times the cation's usual distance to its three nearest anions, and their means are over the cations. The mean bond length averages each kind of bond's median. The formation energy is from the elements' crystals and molecules, whose runs had their own cutoff and k-meshes, with no correction. The electrons' responses are plain r²SCAN's. The spectrum is of independent electrons on a finer mesh, with the empty bands raised by HSE06's shift. Tauc's line is fitted where α is 30,000 to 200,000 per cm, and no gap is given where it ends well below the cells' lowest transitions. The index is at 633 nm, from ε∞ in a finite field, with that spectrum's dispersion.", "check_against_measurements": {"summary": "Against measurements on dense films and bulk glasses of oxides and oxynitrides, this method's mean error, and its root-mean-square error in a change, were: density 1% low and 5% (45 cases); Young's modulus 18% low and 21% (29 cases); index 1% high and 3% (34 cases); dielectric constant κ 3% low and 37% (76 cases); Tauc gap 13% low and 23% (31 cases, and 1 with no value). Over amorphous materials of all sorts, they were 1% high and 2% for 50 bond lengths, and 1% high and 13% for 53 coordination numbers. No formation energy or thermal conductivity was compared.", "properties": {"density": {"bar": "met", "least_change_taken_as_resolved": "12%"}, "Young's modulus": {"bar": "missed, with an error in a change of 21% (23% among films), against a bar of 11% and 64% for predicting no change", "least_change_taken_as_resolved": "26%"}, "refractive index": {"bar": "missed, with an error in a change of 4.1% among films, against a bar of 3.5% and 19% for predicting no change", "least_change_taken_as_resolved": "7%"}, "dielectric constant κ": {"bar": "missed, with an error in a change of 37% (45% among films), against a bar of 15% and 90% for predicting no change", "least_change_taken_as_resolved": "57%"}, "Tauc gap": {"bar": "missed, with an error in a change of 23%, against a bar of 9% and 39% for predicting no change", "least_change_taken_as_resolved": "26%"}, "mean bond length": {"bar": "missed, with an error in a change of 2.7% among films, against a bar of 2% and 22% for predicting no change", "least_change_taken_as_resolved": "4%"}, "mean coordination number": {"bar": "missed, with an error in a change of 13% (15% among films), against a bar of 10% and 69% for predicting no change", "least_change_taken_as_resolved": "17%"}}}, "known_limit": "In the comparison with measurements, five of nine films with much La or Zr had a calculated κ of 1.6 to 1.8 times the measured one, though two of LaLuO₃ had a third too little. So a rise in κ that comes from adding either may not be real.", "density_g_per_cm3": {"mean": 7.869, "standard_error": 0.078, "cells": 6}, "youngs_modulus_gpa": {"mean": 141.39, "standard_error": 4.223, "cells": 6}, "refractive_index": {"mean": 2.118, "standard_error": 0.01, "cells": 4}, "static_dielectric_constant": {"mean": 19.812, "standard_error": 0.704, "cells": 4}, "tauc_gap_ev": {"mean": 5.202, "standard_error": 0.048, "cells": 4}, "mean_coordination": {"mean": 6.448, "standard_error": 0.048, "cells": 6}, "mean_bond_length_angstrom": {"mean": 2.116, "standard_error": 0.003, "cells": 6}, "formation_energy_ev_per_atom": {"mean": -3.695, "standard_error": 0.006, "cells": 6}, "reuss_lower_bound_on_youngs_modulus_gpa": 124.848, "neighbours": {"Hf": {"O": {"number": 6.452, "median_distance_angstrom": 2.111}}, "O": {"Hf": {"number": 2.002, "median_distance_angstrom": 2.111}, "Zr": {"number": 1.222, "median_distance_angstrom": 2.126}}, "Zr": {"O": {"number": 6.442, "median_distance_angstrom": 2.126}}}, "spectrum": {"note": "Near and below the gap it includes the defect states that so fast a quench leaves.", "photon_energy_ev": [4.2, 4.7, 5.2, 5.7, 6.2, 6.7, 7.2, 7.7, 8.2], "epsilon_2": [0.0, 0.0, 0.026, 0.377, 1.325, 2.753, 4.221, 5.203, 5.657]}, "notes_on_the_results": {"remarks": ["1 of the 6 melts showed Bragg peaks at first, and ended amorphous only when cooled again, faster.", "HSE06's highest filled and lowest empty levels at Γ, which may be a defect's, lie 5.17, 5.03, 5.01, 5.18 eV apart in the cells. It puts the six levels on each side of the gap 1.13 eV further apart, on average, than r²SCAN does.", "Tauc's line is fitted to the cells' mean r²SCAN spectrum of independent electrons, raised by that much, where α is 30,000 to 200,000 cm⁻¹. α first reaches 10,000 cm⁻¹ at 5.40 eV and 100,000 cm⁻¹ at 6.05 eV.", "The cells' own indices are 2.105, 2.149, 2.107, 2.110, and those cells' mean density is 7.807 g/cm³."]}, "run_times": ["melt and quench on the learned potential PET-MAD-S 1.6 (with VASP's single points, to correct its pressure), 5 runs (102 atoms): 7,560 to 8,184 s each on 4 vCPUs (AMD EPYC).", "r²SCAN+rVV10 relaxation in VASP, 6 runs (99 to 102 atoms): 311 to 1,099 s each on 16 vCPUs (AMD EPYC, Intel Xeon).", "r²SCAN response to a field in VASP, 4 runs (102 atoms): 1,179 to 2,175 s each on 16 vCPUs (AMD EPYC, Intel Xeon).", "r²SCAN+rVV10 force constants in VASP, 4 runs (102 atoms): 566 to 886 s each on 16 vCPUs (AMD EPYC).", "r²SCAN+rVV10 elastic constants in VASP, 6 runs (99 to 102 atoms): 871 to 1,364 s each on 16 vCPUs (AMD EPYC, Intel Xeon).", "HSE06 levels in VASP, 4 runs (102 atoms): 227 to 380 s each on 16 vCPUs (AMD EPYC).", "r²SCAN optical spectrum in VASP, 4 runs (102 atoms): 579 to 1,205 s each on 16 vCPUs (AMD EPYC, Intel Xeon).", "melt and quench on the learned potential PET-MAD-S 1.6 (99 atoms): 6,242 s on 4 vCPUs (AMD EPYC)."]}